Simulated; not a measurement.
{"formula": "BaTiO3", "space_group": "P4mm", "property": "relaxed structure and ground state", "method": {"name": "rVV10", "program": "VASP 6.6.1", "in_general": "The crystal is relaxed with density functional theory in VASP, a plane-wave PAW code, using rVV10, a nonlocal van der Waals functional, with spin. DFT starts from a learned potential's guess (PET-MAD or PET-OMat) where that lies near the starting structure, and from the starting structure too where the guess goes far. A few collinear magnetic orders are tried wherever a moment survives, and the relaxation keeps the starting symmetry unless such an order lowers it. All this is at 0 K, for perfectly ordered crystals, without zero-point energy, spin–orbit coupling or a Hubbard U. VASP gives the energies, forces and stresses, and our own optimiser moves the atoms and the cell, with the stress corrected for the finite cutoff."}, "values": {"volume_Å3_per_atom": 13.34, "density_g_per_cm3": 5.81, "formation_energy_eV_per_atom": -3.352, "band_gap_eV": 1.79, "least_direct_gap_eV": 2.25, "magnetic_order": "none"}, "structure": {"cell": {"a": 4.011, "c": 4.146}, "sites": [["Ba", "1a", 0, 0, 0], ["Ti", "1b", 0.5, 0.5, 0.4831], ["O", "1b", 0.5, 0.5, 0.0377], ["O", "2c", 0.5, 0, 0.5231]], "relaxed_in": "rVV10", "starting_structure": "a measured one from the Crystallography Open Database", "before_relaxation": {"space_group": "P4mm", "cell": {"a": 3.99, "c": 4.023}, "sites": [["Ba", "1a", 0, 0, 0], ["Ti", "1b", 0.5, 0.5, 0.478], ["O", "1b", 0.5, 0.5, 0.021], ["O", "2c", 0.5, 0, 0.512]]}}, "measured": ["Measured at 298 K: a = 3.990 Å and c = 4.023 Å (Aimi et al., Journal of the Ceramic Society of Japan, 2020; COD 1559964). The relaxed volume is 4.2% larger. In the measured cell, the relaxed fractional coordinates put every atom within 0.04 Å of its measured place."], "notes_on_the_results": {"notes": ["Relaxed BaTiO₃: space group P4mm, 5 atoms in the primitive cell, 13.34 Å³ per atom, 5.81 g/cm³", "Neighbours: Ba has 12 O (4 at 2.82, 4 at 2.84 and 4 at 2.95 Å) [BaO₁₂ cuboctahedron]. Ti has 6 O (1 at 1.85, 4 at 2.01 and 1 at 2.30 Å) [TiO₆ octahedron, uneven bonds, angles 85 to 95°]. O1 has 2 Ti at 1.85 and 2.30 Å (180° apart) and 4 Ba at 2.84 Å. O2 has 2 Ti at 2.01 Å (171° apart) and 4 Ba (2 at 2.82 and 2 at 2.95 Å). The shortest Ba–Ti distance is 3.47 Å.", "Formation energy: −3.352 eV per atom, from bcc Ba (space group Im-3m), hcp Ti (space group P6_3/mmc) and O₂ molecules.", "Magnetism: no moments survive from a start with parallel spins.", "Band gap (rVV10): 1.79 eV, indirect, from A to Γ. The least direct gap is 2.25 eV, at Γ."]}, "run_times": {"this_calculation": ["VASP, rVV10 single point, 2 runs (5 atoms): 14 s (5×5×5 k-mesh, spin-polarised, light settings) and 37 s (288 k-points) on 16 vCPUs.", "The learned potential PET-OMat, finite-difference Hessian to precondition DFT's relaxation (5 atoms): 8 s on 4 vCPUs (AMD EPYC).", "VASP, rVV10 relaxation (5 atoms, 5×5×5 k-mesh, 4 steps): 52 s on 16 vCPUs (AMD EPYC).", "VASP, rVV10 single point with band energies (5 atoms, 128 k-points, bands at 109 k-points): 43 s on 16 vCPUs (AMD EPYC).", "Together these used 39 vCPU-minutes."]}}